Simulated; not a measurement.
{"formula": "MnFe(BO3)2", "space_group": "P-1", "property": "electronic permittivity and Born charges", "method": {"name": "HSE06 perturbation theory, with the ions held, on the structure from r²SCAN+U (U = 1.7 eV on Mn and 2.5 eV on Fe), in its magnetic order", "program": "dft", "known_error": "In our tests of HSE06 on 15 magnetic insulators, beside four in which it gave no value or didn't finish, the electronic permittivity was typically 6% from the measured one, and no crystal's mean error was much over 10%, except in two compounds of Eu, whose values were 20 and 51% too high."}, "notes": ["The indices and the reflectance, at normal incidence, hold well below the gap and above the vibrations, and the polarisability is by Clausius and Mossotti's relation. A single permittivity is a mean over directions, and the single index and the reflectance follow from the mean electronic permittivity. The principal indices are listed lowest first, and the birefringence is their spread.", "Tensors have x along a and y in the plane of a and b, and a Born tensor is that of the atom at its site's listed position, with a row for each direction of the field. An element's sites are numbered in the structure's order.", "The structure's stability wasn't tested in HSE06.", "The remaining notes are on the crystal's structure and ground state.", "In our tests on oxides, the gap in r²SCAN with a U missed measured ones by 0.5 eV on average, and was about as often too wide as too narrow.", "r²SCAN+U can choose the wrong magnetic order, or give one to a crystal that really has none.", "With a U, an order of the d orbitals can distort a crystal far more than it really does."], "caution": "Some of these results are doubtful; see the notes after them.", "values": {"electronic_permittivity": 4.42, "refractive_index": 2.1, "principal_refractive_indices": [1.998, 2.096, 2.211], "birefringence": 0.212, "reflectance_below_the_gap": 0.126, "electronic_polarisability_Å3_per_formula_unit": 11.5, "electronic_permittivity_tensor": [[4.76, 0.19, -0.11], [0.19, 4.29, -0.26], [-0.11, -0.26, 4.22]], "born_charges_e": [{"site": "Mn", "mean": 3.55, "tensor": [[3.69, 0.17, -0.03], [0.25, 3.21, -0.23], [0.03, -0.35, 3.75]]}, {"site": "Fe", "mean": 4.03, "tensor": [[4.0, 0.19, -0.1], [0.13, 3.85, -0.28], [-0.17, 0.06, 4.25]]}, {"site": "B", "mean": 2.44, "tensor": [[3.36, 0.06, -0.06], [0.06, 3.0, -0.07], [-0.23, -0.33, 0.97]]}, {"site": "O1", "mean": -2.03, "tensor": [[-2.12, 0.37, -0.7], [0.38, -2.3, -0.33], [-0.6, -0.23, -1.68]]}, {"site": "O2", "mean": -2.08, "tensor": [[-2.74, -0.1, 0.16], [-0.12, -1.84, 0.75], [0.19, 0.69, -1.65]]}, {"site": "O3", "mean": -2.13, "tensor": [[-2.34, -0.51, 0.66], [-0.5, -2.4, -0.1], [0.71, 0.01, -1.64]]}]}, "structure": {"cell": {"a": 4.577, "b": 4.613, "c": 5.45, "alpha": 89.64, "beta": 66.17, "gamma": 61.84}, "sites": [["Mn", "1a", 0, 0, 0], ["Fe", "1g", 0, 0.5, 0.5], ["B", "2i", 0.488, 0.7596, 0.2478], ["O", "2i", 0.1981, 0.0521, 0.2423], ["O", "2i", 0.2102, 0.236, 0.7552], ["O", "2i", 0.4762, 0.471, 0.2603]], "relaxed_in": "r²SCAN+U (U = 1.7 eV on Mn and 2.5 eV on Fe)", "starting_structure": "a calculated one from the Open Quantum Materials Database"}, "ground_state": {"method": "r²SCAN+U", "program": "dft", "energy_above_hull_meV_per_atom": 10, "magnetic_order": "ferrimagnetic"}, "notes_on_the_results": {"notes": ["Where the gap without exact exchange is narrow or closed, as it is here, HSE06's electronic permittivity can be far off.", "The remaining notes are on the crystal's structure and ground state.", "The crystal's relaxation began in space group R-3 with 10 atoms in the primitive cell, and didn't keep that symmetry."]}, "run_times": {"this_property": ["HSE06 single point (10 atoms, 80 k-points, spin-polarised): 1.7 min on 16 vCPUs (AMD EPYC).", "HSE06 DFPT permittivity and Born charges with their ground state (10 atoms, 80 k-points, further k-points of its own for the field's response, spin-polarised): 2.4 min on 16 vCPUs (AMD EPYC).", "Together these used 65 vCPU-minutes."]}}